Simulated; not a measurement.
{"material": "P4₂/n Zr₃Ge(110) on Pm-3m MgPd(110)", "family": "joints between two conductors", "design": {"substrate": "MgPd", "film": "Zr3Ge", "fit": 1}, "method": "One abrupt interface between two stoichiometric slabs in vacuum, at 0 K, with the film strained to the substrate. Indices are on the axes of each space group's standard setting. Each crystal was relaxed beforehand in r²SCAN+rVV10 in VASP. The learned potential PET-MAD ranked its faces and endings, and with D3 chose the arrangement, and but for magnetic metals and some other magnets set the film's thinning and inner displacements and each slab's far face, which DFT holds as they are. r²SCAN+rVV10 in our DFT code (PAW, 480 eV, dipole correction) relaxed up to 6 Å on each side of the interface, and the same atoms of each slab alone, for up to three pairs of endings. The values are those of the pair with the highest work of separation less the cost of its two cuts, which is the potential's less what the bare slabs gain in DFT.", "check_against_measurements": {"summary": "The works were compared with published values for 30 pairs. The 6 pairs of solid elements, whose values rest on estimated surface energies, were 0.27 J/m² off (root mean square), but the 24 of a metal on a carbide, nitride or boride, mostly measured as liquid drops and then raised by 28% (the median by which the solid metals' calculated surface energies exceed their liquids' measured surface tensions), were 1.3 J/m² too high on average, and their differences hardly beat predicting none (1.15 against 1.26 J/m²). The work functions of 41 faces, nearly all of elements, were 0.31 eV off, and 0.11 eV too low on average. Works between other compounds, and the distance, are unchecked. About a fifth of the library was added after this comparison: most of its magnets, ordered alloys and semimetals, every crystal of over 24 atoms, and those with Pr, Nd or a noble gas.", "properties": {"work of separation": {"bar": "missed, with an error in a change of 1.18 J/m², against a bar of 0.45 and 1.44 for predicting no change", "least_change_taken_as_resolved": "1.45 J/m²"}, "contact potential": {"bar": "missed, with an error in a change of 0.41 eV, against a bar of 0.30 and 0.82 for predicting no change", "least_change_taken_as_resolved": "0.45 eV"}}}, "warnings": ["Only those faces of Zr₃Ge that have small cells were tried, so it may have one of lower energy.", "Nothing tests how far the two crystals would react in time, or whether this interface could be grown. Other faces, endings or oxygen contents can give very different values."], "caution": "Some of these results are doubtful; see the notes after them.", "substrate": {"formula": "MgPd", "space_group": "Pm-3m", "lattice_lengths_A": [3.142, 3.142, 3.142], "face": "(110)", "cells_in_the_ending": 1, "outer_planes_before_relaxing": "MgPd, MgPd at 2.2 Å", "on_the_relaxed_bare_face": "each element's outermost atom lies at a depth of 0.0 Å for Mg and 0.3 Å for Pd", "bare_work_function_eV": 4.2}, "film": {"formula": "Zr3Ge", "space_group": "P4_2/n", "lattice_lengths_A": [11.079, 11.079, 5.46], "face": "(110)", "cells_in_the_ending": 1, "outer_planes_before_relaxing": "Zr₄, Zr₄ at 0.5 Å, Zr₂ at 1.8 Å, Ge₂ at 2.3 Å", "on_the_relaxed_bare_face": "each element's outermost atom lies at a depth of 0.0 Å for Zr and 2.3 Å for Ge", "note": "The lattice lengths are the unstrained crystal's, and the bare levels the strained film's.", "bare_work_function_eV": 3.76}, "fit": "1 cell of Zr₃Ge(110) on 6 of MgPd(110), with [001] along [1-11], in 83.8 Å² and 136 atoms; the film is strained by −0.3% and −1.8% in the plane and +0.9% along its normal", "values": {"work_of_separation_J_per_m2": 2.98, "shortest_distance_across_A": 2.65, "contact_potential_eV": -0.44}, "standard_errors": {}, "definitions": {"work_of_separation_J_per_m2": "The energy to part the interface into two relaxed slabs, with the film still strained.", "shortest_distance_across_A": "The shortest distance between an atom of the substrate and one of the film.", "contact_potential_eV": "The film's work function less the substrate's, on the bare faces that join."}, "search": ["the learned potential PET-MAD, with D3's dispersion, relaxed 40 placings of 3 pairs of endings, and has a work of separation of 3.08 J/m² for this one", "MgPd ends, before relaxing and in one cell of its face, in MgPd, MgPd at 2.2 Å", "Zr₃Ge ends, before relaxing and in one cell of its face, in Zr₄, Zr₄ at 0.5 Å, Zr₂ at 1.8 Å, Ge₂ at 2.3 Å"], "other_endings": ["in the same DFT with Zr₃Ge ending in Zr₄, Zr₂Ge₂ at 0.5 Å, Ge₂ at 1.1 Å, Zr₂ at 1.6 Å, which ranks 0.32 J/m² behind: contact potential −0.81 eV and work of separation 2.57 J/m², with a bare work function of 3.39 eV for Zr₃Ge and Ge–Pd nearest across (its joined cell's furthest atom, of Pd, moved 1.21 Å; less sure, for a rearranged joined cell)", "in the same DFT with Zr₃Ge ending in Zr₂, Ge₂ at 0.5 Å, Zr₂Ge₂ at 1.2 Å, Zr₄ at 1.6 Å, which ranks 0.67 J/m² behind: contact potential −0.63 eV and work of separation 2.31 J/m², with a bare work function of 3.57 eV for Zr₃Ge and Ge–Mg nearest across (its joined cell's furthest atom, of Zr, moved 0.57 Å)"], "bonding": "shortest distance across 2.65 Å (Zr–Pd, the film's atom first); contacts within 1.17 times their covalent radii and 0.7 Å of both atoms' shortest: Zr–Pd 20.3 per nm² at 2.65–3.42 Å, Zr–Mg 16.7 per nm² at 2.85–3.54 Å", "structure": {"cell_A": [[3.142, 4.444, 0.0], [-12.569, 8.887, 0.0], [0.0, 0.0, 40.96]], "symbols": "Mg Pd Mg Pd Mg Pd Mg Pd Mg Pd Mg Pd Mg Pd Mg Pd Mg Pd Mg Pd Mg Pd Mg Pd Mg Pd Mg Pd Mg Pd Mg Pd Mg Pd Mg Pd Mg Pd Mg Pd Mg Pd Mg Pd Mg Pd Mg Pd Mg Pd Mg Pd Mg Pd Mg Pd Mg Pd Mg Pd Mg Pd Mg Pd Mg Pd Mg Pd Mg Pd Mg Pd Zr Zr Ge Ge Zr Zr Ge Ge Zr Zr Zr Zr Zr Zr Zr Zr Ge Ge Zr Zr Ge Ge Zr Zr Zr Zr Zr Zr Zr Zr Zr Zr Zr Zr Ge Ge Zr Zr Ge Ge Zr Zr Zr Zr Zr Zr Zr Zr Ge Ge Zr Zr Ge Ge Zr Zr Zr Zr Zr Zr Zr Zr Zr Zr", "substrate_atoms": 72, "positions_from_the_learned_potential_A": [[-9.43, 11.11, 6.66], [-7.86, 8.89, 6.89], [-9.43, 8.89, 8.98], [-7.86, 11.11, 8.95], [-9.43, 11.11, 11.17], [-7.86, 8.89, 11.17], [-9.41, 8.89, 13.35], [-7.84, 11.1, 13.36], [-9.44, 11.11, 15.58], [-7.85, 8.91, 15.55], [-9.68, 9.05, 17.63], [-7.79, 11.04, 17.84], [-6.28, 6.67, 6.66], [-4.71, 4.44, 6.89], [-3.14, 8.89, 8.98], [-4.71, 6.66, 8.95], [-6.28, 6.67, 11.17], [-4.71, 4.44, 11.17], [-3.15, 8.88, 13.38], [-4.74, 6.66, 13.38], [-6.31, 6.64, 15.66], [-4.8, 4.41, 15.63], [-6.26, 4.48, 18.34], [-4.68, 6.66, 17.85], [-9.43, 6.67, 6.66], [-4.71, 8.89, 6.89], [-6.28, 8.89, 8.98], [-7.86, 6.66, 8.95], [-6.28, 11.11, 11.17], [-4.71, 8.89, 11.17], [-6.27, 8.89, 13.39], [-7.84, 6.67, 13.38], [-9.4, 6.68, 15.6], [-4.68, 8.88, 15.61], [-6.21, 8.91, 17.74], [-7.87, 6.83, 17.96], [-3.14, 6.67, 6.66], [-1.57, 4.44, 6.89], [-3.14, 4.44, 8.98], [-1.57, 6.66, 8.95], [-3.14, 6.67, 11.17], [-1.57, 4.44, 11.17], [-3.17, 4.44, 13.39], [-1.58, 6.66, 13.38], [-3.2, 6.64, 15.55], [-1.51, 4.47, 15.52], [-3.09, 4.39, 17.67], [-1.71, 6.64, 17.69], [-0.0, 2.22, 6.66], [-11.0, 8.89, 6.89], [-9.43, 13.33, 8.98], [-11.0, 11.11, 8.95], [0.0, 2.22, 11.17], [-11.0, 8.89, 11.17], [3.13, 4.45, 13.31], [1.56, 2.22, 13.38], [0.05, 2.25, 15.67], [-11.04, 8.86, 15.45], [3.09, 4.41, 17.69], [1.47, 2.31, 19.03], [-3.14, 2.22, 6.66], [1.57, 4.44, 6.89], [0.0, 4.44, 8.98], [-1.57, 2.22, 8.95], [-3.14, 2.22, 11.17], [1.57, 4.44, 11.17], [0.01, 4.45, 13.34], [-1.55, 2.25, 13.37], [-3.09, 2.25, 15.59], [1.6, 4.49, 15.47], [0.12, 4.53, 17.71], [-1.44, 2.28, 18.0], [1.37, 2.08, 34.3], [-3.25, 8.87, 34.3], [-1.31, 2.32, 34.01], [-7.51, 6.87, 34.02], [-0.03, 4.8, 33.4], [-6.28, 9.29, 33.41], [-8.59, 10.79, 33.41], [-2.22, 6.47, 33.4], [-9.64, 8.26, 33.0], [-3.32, 3.87, 32.99], [2.97, 4.38, 32.82], [-4.89, 6.59, 32.82], [-10.71, 10.78, 31.27], [-2.91, 8.48, 31.28], [-1.15, 2.52, 31.18], [-7.65, 6.67, 31.18], [0.93, 4.44, 30.78], [-5.62, 8.51, 30.78], [-7.64, 10.42, 30.77], [-1.54, 5.7, 30.77], [-9.5, 8.45, 30.15], [-3.46, 3.67, 30.14], [-12.27, 8.73, 29.58], [-4.63, 6.19, 29.58], [0.72, 6.02, 28.41], [-7.18, 8.17, 28.41], [0.53, 3.0, 28.32], [-4.4, 9.37, 28.33], [-2.02, 7.7, 27.92], [-9.67, 10.2, 27.92], [-2.22, 4.67, 27.84], [-6.89, 11.41, 27.85], [-4.92, 6.4, 26.64], [0.0, 0.02, 26.65], [-7.68, 6.66, 26.12], [-1.17, 2.55, 26.13], [-6.41, 9.16, 25.49], [0.06, 4.96, 25.49], [-2.41, 6.26, 25.46], [-8.46, 11.04, 25.46], [-3.46, 3.73, 25.06], [-9.56, 8.41, 25.05], [-3.35, 8.79, 24.98], [1.41, 2.18, 24.98], [-4.44, 6.33, 23.35], [-9.21, 12.92, 23.33], [-7.49, 6.91, 23.26], [-1.36, 2.28, 23.28], [-5.4, 8.84, 22.85], [0.66, 4.09, 22.87], [-1.36, 6.01, 22.85], [-7.86, 10.15, 22.88], [-3.22, 4.05, 22.24], [-9.77, 8.11, 22.26], [-6.01, 4.29, 21.72], [-10.94, 10.66, 21.67], [-5.67, 10.42, 20.43], [-0.91, 3.8, 20.44], [-5.89, 7.22, 20.47], [1.96, 5.07, 20.53], [-8.42, 11.98, 20.27], [-3.28, 5.99, 20.25], [-8.29, 8.94, 20.11], [-0.42, 6.89, 20.01]], "relaxed_positions_A": [[-9.43, 11.11, 6.66], [-7.86, 8.89, 6.89], [-9.43, 8.89, 8.98], [-7.86, 11.11, 8.95], [-9.43, 11.11, 11.17], [-7.86, 8.89, 11.17], [-9.4, 8.88, 13.37], [-7.84, 11.1, 13.37], [-9.44, 11.1, 15.61], [-7.84, 8.89, 15.6], [-9.72, 9.01, 17.64], [-7.81, 11.0, 17.88], [-6.28, 6.67, 6.66], [-4.71, 4.44, 6.89], [-3.14, 8.89, 8.98], [-4.71, 6.66, 8.95], [-6.28, 6.67, 11.17], [-4.71, 4.44, 11.17], [-3.14, 8.87, 13.39], [-4.74, 6.65, 13.4], [-6.3, 6.64, 15.69], [-4.79, 4.4, 15.67], [-6.25, 4.47, 18.45], [-4.67, 6.66, 17.91], [-9.43, 6.67, 6.66], [-4.71, 8.89, 6.89], [-6.28, 8.89, 8.98], [-7.86, 6.66, 8.95], [-6.28, 11.11, 11.17], [-4.71, 8.89, 11.17], [-6.27, 8.89, 13.41], [-7.83, 6.66, 13.4], [-9.4, 6.67, 15.63], [-4.67, 8.87, 15.62], [-6.17, 8.92, 17.78], [-7.86, 6.86, 17.99], [-3.14, 6.67, 6.66], [-1.57, 4.44, 6.89], [-3.14, 4.44, 8.98], [-1.57, 6.66, 8.95], [-3.14, 6.67, 11.17], [-1.57, 4.44, 11.17], [-3.17, 4.43, 13.41], [-1.58, 6.64, 13.39], [-3.19, 6.63, 15.58], [-1.51, 4.44, 15.56], [-3.09, 4.38, 17.72], [-1.67, 6.62, 17.74], [-0.0, 2.22, 6.66], [-11.0, 8.89, 6.89], [-9.43, 13.33, 8.98], [-11.0, 11.11, 8.95], [0.0, 2.22, 11.17], [-11.0, 8.89, 11.17], [3.13, 4.44, 13.32], [1.57, 2.21, 13.38], [0.05, 2.22, 15.68], [-11.06, 8.84, 15.45], [3.08, 4.36, 17.72], [1.45, 2.22, 19.11], [-3.14, 2.22, 6.66], [1.57, 4.44, 6.89], [0.0, 4.44, 8.98], [-1.57, 2.22, 8.95], [-3.14, 2.22, 11.17], [1.57, 4.44, 11.17], [-0.0, 4.44, 13.35], [-1.57, 2.23, 13.38], [-3.09, 2.23, 15.63], [1.59, 4.47, 15.49], [0.13, 4.46, 17.75], [-1.48, 2.25, 18.03], [1.38, 2.11, 34.35], [-3.24, 8.9, 34.36], [-1.3, 2.35, 34.07], [-7.5, 6.9, 34.07], [-0.02, 4.83, 33.46], [-6.28, 9.32, 33.47], [-8.59, 10.83, 33.47], [-2.22, 6.51, 33.46], [-9.64, 8.29, 33.05], [-3.32, 3.9, 33.05], [2.98, 4.41, 32.87], [-4.89, 6.63, 32.88], [-10.7, 10.81, 31.33], [-2.9, 8.51, 31.33], [-1.15, 2.55, 31.24], [-7.64, 6.7, 31.24], [0.93, 4.47, 30.84], [-5.62, 8.54, 30.84], [-7.63, 10.45, 30.83], [-1.54, 5.74, 30.83], [-9.5, 8.48, 30.2], [-3.45, 3.7, 30.2], [-12.26, 8.76, 29.64], [-4.63, 6.22, 29.64], [0.73, 6.05, 28.46], [-7.18, 8.2, 28.46], [0.53, 3.03, 28.38], [-4.39, 9.4, 28.38], [-2.02, 7.73, 27.98], [-9.66, 10.24, 27.98], [-2.21, 4.7, 27.9], [-6.88, 11.44, 27.9], [-4.92, 6.43, 26.7], [0.01, 0.06, 26.7], [-7.68, 6.69, 26.18], [-1.16, 2.58, 26.18], [-6.4, 9.19, 25.54], [0.07, 4.99, 25.54], [-2.4, 6.29, 25.52], [-8.46, 11.07, 25.52], [-3.45, 3.76, 25.11], [-9.55, 8.44, 25.11], [-3.34, 8.83, 25.04], [1.41, 2.22, 25.04], [-4.44, 6.36, 23.43], [-9.2, 12.96, 23.4], [-7.48, 6.95, 23.31], [-1.35, 2.31, 23.32], [-5.41, 8.87, 22.9], [0.66, 4.14, 22.92], [-1.39, 6.04, 22.91], [-7.85, 10.2, 22.91], [-3.23, 4.06, 22.31], [-9.75, 8.16, 22.32], [-6.01, 4.32, 21.78], [-10.94, 10.71, 21.74], [-5.64, 10.47, 20.48], [-0.94, 3.84, 20.48], [-5.9, 7.27, 20.52], [1.96, 5.13, 20.58], [-8.42, 12.03, 20.33], [-3.29, 6.01, 20.33], [-8.31, 9.0, 20.12], [-0.45, 6.9, 20.07]], "largest_force_eV_per_A": 0.033}, "notes_on_the_results": {"warnings": ["The joined cell has rearranged, moving an atom of Pd in MgPd by 1.3 Å, and another search could end elsewhere."]}, "run_times": ["structure search with the learned potential PET-MAD and D3 (136 atoms): 205 s on 16 vCPUs (AMD EPYC).", "r²SCAN+rVV10 relaxation of a slab in our DFT code, 7 runs (64 to 136 atoms): 100 to 694 s each on 16 vCPUs (AMD EPYC, Intel Xeon).", "r²SCAN+rVV10 single point of a slab in our DFT code, 7 runs (64 to 136 atoms): 69 to 339 s each on 16 vCPUs (AMD EPYC, Intel Xeon)."]}